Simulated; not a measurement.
{"formula": "Fe4NiPt", "space_group": "Pmmm", "property": "Bader charges", "method": {"name": "r²SCAN, with Bader's analysis of the density", "program": "our DFT code", "known_error": "In our tests on over 100 crystals, our DFT code's and VASP's mean charges of an element differed by 0.01 e in the median, and by about 0.3 e at most, in perchlorates, where our DFT code's match a calculation with all the electrons."}, "notes": ["Sites are numbered by element in the order of the structure's list, and are given only where an element's atoms differ by 0.05 e or more.", "A Bader charge is not an oxidation state: in a salt it's usually smaller, and in an alloy it also counts how the atoms share the space.", "Our own script averages the atoms' charges, and gives any maximum of the density on a bond between two like atoms of a non-metal or metalloid to those atoms.", "Electrons between the atoms, as in an electride, count as an atom's unless the density has a maximum there.", "The values leave out spin–orbit coupling.", "The remaining notes are on the crystal's structure and ground state.", "r²SCAN puts the magnetic metals Cr, Fe and Co too low in energy beside many of their compounds, so one that has been made can seem unstable, most of all where that element is among its competing phases.", "r²SCAN can give a metal moments that are too large, or that the real one lacks, and can choose the wrong order."], "structure": {"cell": {"a": 2.711, "b": 3.223, "c": 8.578}, "sites": [["Fe", "2q", 0, 0, 0.3181], ["Fe", "2t", 0.5, 0.5, 0.1575], ["Ni", "1a", 0, 0, 0], ["Pt", "1h", 0.5, 0.5, 0.5]], "relaxed_in": "r²SCAN", "starting_structure": "a calculated one from the Alexandria database"}, "values": {"mean_charges_e": {"Fe": 0.32, "Ni": -0.38, "Pt": -0.91}, "charges_of_unlike_sites_e": {"Fe1": 0.41, "Fe2": 0.24}, "mean_basin_volumes_Å3": {"Fe": 11.1, "Ni": 12.5, "Pt": 18.0}}, "ground_state": {"method": "r²SCAN", "program": "our DFT code", "energy_above_hull_meV_per_atom": 61, "magnetic_order": "ferromagnetic"}, "run_times": {"this_property": ["Our DFT code, r²SCAN single point with Bader charges (6 atoms, 1,144 k-points, spin-polarised): 65 s on 4 vCPUs (AMD EPYC)."]}}